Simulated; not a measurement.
{"formula": "SrCu2O2", "space_group": "I4_1/amd", "property": "relaxed structure and ground state", "method": {"name": "RPBE", "program": "dft", "in_general": "The crystal is relaxed with density functional theory in a plane-wave PAW code, using RPBE, a GGA functional, with spin. DFT starts from a learned potential's guess (PET-MAD or PET-OMat) where that lies near the starting structure, and from the starting structure too where the guess goes far. A few collinear magnetic orders are tried wherever a moment survives, and the relaxation keeps the starting symmetry unless such an order lowers it. All this is at 0 K, for perfectly ordered crystals, without zero-point energy, spin–orbit coupling, a Hubbard U or long-range dispersion forces."}, "structure": {"origin_choice": 2, "cell": {"a": 5.669, "c": 9.866}, "sites": [["Sr", "4a", 0, 0.75, 0.125], ["Cu", "8d", 0, 0, 0.5], ["O", "8e", 0, 0.25, 0.1263]], "relaxed_in": "RPBE", "starting_structure": "a calculated one from the Materials Project", "before_relaxation": {"space_group": "I4_1/amd", "origin_choice": 2, "cell": {"a": 5.451, "c": 9.829}, "sites": [["Sr", "4a", 0, 0.75, 0.125], ["Cu", "8d", 0, 0, 0.5], ["O", "8e", 0, 0.25, 0.1248]]}}, "values": {"volume_Å3_per_atom": 15.85, "density_g_per_cm3": 5.17, "formation_energy_eV_per_atom": -1.271, "band_gap_eV": 1.73, "least_direct_gap_eV": 1.73, "magnetic_order": "none"}, "notes_on_the_results": {"notes": ["Relaxed SrCu₂O₂: space group I4_1/amd, 10 atoms in the primitive cell, 15.85 Å³ per atom, 5.17 g/cm³", "Neighbours: Sr has 6 O (2 at 2.48 and 4 at 2.83 Å, the nearest two 180° apart) [SrO₆ octahedron, uneven bonds]. Cu has 2 O at 1.87 Å (180° apart) and 2 Cu at 2.83 Å. O has 2 Cu at 1.87 Å (99° apart) and 3 Sr (1 at 2.48 and 2 at 2.83 Å). The shortest Sr–Cu distance is 3.40 Å and Sr–Sr 3.76 Å.", "Formation energy: −1.271 eV per atom, from fcc Sr (space group Fm-3m, ferromagnetic in RPBE, unlike the real metal), fcc Cu (space group Fm-3m) and O₂ molecules.", "Magnetism: no moments survive from a start with parallel spins.", "Band gap (RPBE): 1.73 eV, direct, at Γ."]}, "run_times": {"this_calculation": ["RPBE single point, 2 runs (10 atoms): 7 s (75 k-points, spin-polarised) and 9 s (245 k-points) on 4 vCPUs (AMD EPYC).", "RPBE relaxation (10 atoms, 75 k-points, 6 steps): 7 s on 4 vCPUs (AMD EPYC).", "RPBE single point with band energies, 2 runs (10 atoms, 75 k-points): 6 s (bands at 3 k-points) and 9 s (bands at 50 k-points) on 4 vCPUs.", "Together these used 2.5 vCPU-minutes."]}}